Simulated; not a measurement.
{"formula": "Cu2ZnSnS4", "space_group": "I-4", "property": "self-trapping of a carrier as a small polaron", "of": {"carrier": "hole"}, "method": {"name": "r²SCAN supercell at one k-point, searched from several distortions in PBEsol, with the carrier's self-interaction avoided by taking its energy from an orbital of the distorted, neutral cell and its forces from a run with a twentieth of it", "program": "VASP 6.6.1, with our DFT code for the permittivities", "known_error": "In 34 cases in oxides and halides, of which only three were free holes, it agreed with measurement on whether a carrier traps itself."}, "notes": ["A starting distortion around a single atom was calculated for Cu and S, and for no other element.", "Only a few of the crystal's bonds and sites were distorted, so a trap elsewhere isn't ruled out.", "The values leave out spin–orbit coupling.", "The remaining notes are on the crystal's structure and ground state.", "r²SCAN puts Cu's and Ag's filled d levels too high, so such a compound's gap is typically 0.6 to 1.1 eV too narrow, and can close."], "structure": {"cell": {"a": 5.414, "c": 10.823}, "sites": [["Cu", "2a", 0, 0, 0], ["Cu", "2c", 0, 0.5, 0.25], ["Zn", "2b", 0, 0, 0.5], ["Sn", "2d", 0, 0.5, 0.75], ["S", "8g", 0.2422, 0.2642, 0.3791]], "relaxed_in": "r²SCAN", "starting_structure": "a measured one from the Crystallography Open Database"}, "values": {"trapping_energy_eV": 0.0}, "ground_state": {"method": "r²SCAN", "program": "our DFT code", "energy_above_hull_meV_per_atom": 2, "magnetic_order": "none"}, "notes_on_the_results": {"notes": ["The supercell has 48 atoms, and its images lie 10.1 Å apart. In that cell, at one mean-value k-point, away from Γ, VASP relaxed six starting distortions with PBEsol, in which none bound the hole, and then the likeliest of them with r²SCAN. In r²SCAN, at that k-point, the undistorted cell's highest filled orbital is 63% on Cu and 32% on S, counting only what lies within spheres about the atoms.", "No self-trapped hole was found. From the likeliest starting structure it spread too far to count as localised in both functionals, even when the forces that it exerts on the atoms were artificially increased. So the trapping energy is given as 0. A large polaron, wider than the cell, isn't ruled out."]}, "run_times": {"this_property": ["Our DFT code, r²SCAN DFPT permittivity and Born charges with their ground state (8 atoms, 4×4×4 k-mesh): 4.4 min on 4 vCPUs (AMD EPYC).", "Our DFT code, r²SCAN DFPT Γ-point phonons with their ground state (8 atoms, 4×4×4 k-mesh): 4.3 min on 16 vCPUs (AMD EPYC)."]}}